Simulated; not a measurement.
{"formula": "La2In3Ga", "space_group": "Pmm2", "property": "electric field gradients and quadrupole couplings", "method": {"name": "r²SCAN", "program": "dft", "known_error": "In our tests on 74 crystals, 83 quadrupole couplings of various elements lay typically 10% from the measured ones, and within 25% four times in five, though small ones can be far off."}, "notes": ["The gradients are for atoms at rest. Vzz is the tensor's principal value of largest size. A coupling is the size of eQVzz/h, for the isotope's tabulated quadrupole moment Q (Stone, IAEA, INDC(NDS)-0833, 2021). A site's number counts its element's sites in the structure's order.", "Spin–orbit coupling is left out, which can move the gradients at and beside In. In our tests it moved some heavy elements' by next to nothing, and Bi's in Bi₂Se₃ by over half."], "caution": "Some of these results are doubtful; see the notes after them.", "structure": {"cell": {"a": 4.524, "b": 4.65, "c": 8.065}, "sites": [["La", "1a", 0, 0, 0], ["La", "1b", 0, 0.5, 0.4821], ["In", "1c", 0.5, 0, 0.3166], ["In", "1c", 0.5, 0, 0.6584], ["In", "1d", 0.5, 0.5, 0.8368], ["Ga", "1d", 0.5, 0.5, 0.1607]], "relaxed_in": "r²SCAN", "starting_structure": "a calculated one from the Alexandria database"}, "values": {"sites": {"La1": {"Vzz_1e21_V_per_m2": 2.56, "asymmetry": 0.28, "isotope": "139La", "quadrupole_coupling_size_MHz": 12.7, "highest_NQR_line_MHz": 2.71}, "La2": {"Vzz_1e21_V_per_m2": 2.91, "asymmetry": 0.41, "isotope": "139La", "quadrupole_coupling_size_MHz": 14.5, "highest_NQR_line_MHz": 3.05}, "In1": {"Vzz_1e21_V_per_m2": -3.44, "asymmetry": 0.07, "isotope": "115In", "quadrupole_coupling_size_MHz": 64.3, "highest_NQR_line_MHz": 10.7}, "In2": {"Vzz_1e21_V_per_m2": 0.78, "asymmetry": 0.92, "isotope": "115In", "quadrupole_coupling_size_MHz": 14.6, "highest_NQR_line_MHz": 2.26}, "In3": {"Vzz_1e21_V_per_m2": 1.49, "asymmetry": 0.11, "isotope": "115In", "quadrupole_coupling_size_MHz": 27.8, "highest_NQR_line_MHz": 4.63}, "Ga": {"Vzz_1e21_V_per_m2": -1.48, "asymmetry": 0.63, "Vzz_axis": "along a", "isotope": "69Ga", "quadrupole_coupling_size_MHz": 6.11, "highest_NQR_line_MHz": 3.25}}}, "ground_state": {"method": "r²SCAN", "program": "dft", "energy_above_hull_meV_per_atom": 39, "magnetic_order": "none"}, "notes_on_the_results": {"notes": ["By Löwdin's projections, Ga's p orbital along the axis of Vzz holds 0.88 electrons, and the two across it 0.76 each on average. These counts move charge from anions to cations, so they compare only between sites with like neighbours, and to about 0.03 electron. In our tests an imbalance of under 0.2 electron followed the gradient poorly.", "At La1, La2, In1, In2 and In3, a coarser mesh of k-points may change the gradient by up to a quarter, or by 0.04 × 10²¹ V/m² where it is small.", "Where the asymmetry is near 1, Vzz's sign and axis say little.", "The remaining notes are on the crystal's structure and ground state.", "The crystal's relaxation moved far from the starting structure."]}, "run_times": {"this_property": ["r²SCAN single point with electric field gradients, 2 runs (6 atoms): 17 s (1,176 k-points) and 26 s (2,366 k-points) on 16 vCPUs (AMD EPYC).", "r²SCAN single point (6 atoms, 540 k-points): 43 s on 4 vCPUs (AMD EPYC).", "Together these used 14 vCPU-minutes."]}}